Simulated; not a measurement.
{"formula": "Bi2HgO4", "space_group": "C2/m", "property": "band gap", "method": {"name": "HSE06, without phonons or spin–orbit coupling, but for the values that name the coupling", "program": "dft", "known_error": "In our tests on 56 compounds of Tl, Pb or Bi, HSE06 without spin–orbit coupling missed the measured gap by 0.5 eV on average, and was usually too wide."}, "notes": ["HSE06's band edges were sought on its k-mesh, at points where the ground state's bands lie at or near their edges, and where its own levels pointed to a narrower gap. So a place that symmetry doesn't fix is usually taken from those bands, and is only rough.", "The change that spin–orbit coupling makes to the gap is from HSE06 made self-consistent with it.", "In our tests on 16 gaps under 4 eV, HSE06 with the coupling was 0.2 eV narrower than measured on average, and it can be 1 eV narrower in an ionic crystal.", "Coordinates of k are in the reciprocal axes of the conventional cell."], "values": {"band_gap_eV": 3.04, "gap_type": "indirect", "valence_top_at": "zone-boundary point k = (0.5, 0.5, 0)", "conduction_bottom_at": "near k = (0.78, 0, −0.06)", "least_direct_gap_eV": 3.39, "least_direct_gap_at": "near k = (0.78, 0, −0.06)", "band_gap_with_spin_orbit_eV": 2.82, "least_direct_gap_with_spin_orbit_eV": 3.21}, "structure": {"cell": {"a": 12.723, "b": 3.491, "c": 11.885, "beta": 119.63}, "sites": [["Bi", "4i", 0.2104, 0, 0.3553], ["Bi", "4i", 0.3458, 0, 0.1453], ["Hg", "2a", 0, 0, 0], ["Hg", "2c", 0, 0, 0.5], ["O", "4i", 0.0252, 0, 0.8443], ["O", "4i", 0.1665, 0, 0.654], ["O", "4i", 0.2979, 0, 0.9454], ["O", "4i", 0.3474, 0, 0.5593]], "relaxed_in": "r²SCAN+rVV10", "starting_structure": "a calculated one, made by putting other elements into a structure from the Materials Project or the Crystallography Open Database and relaxing it with the learned potential PET-OMat"}, "ground_state": {"method": "r²SCAN+rVV10", "program": "dft", "energy_above_hull_meV_per_atom": 12, "band_gap_eV": 2.32, "band_gap_with_spin_orbit_eV": 2.12, "magnetic_order": "none"}, "run_times": {"this_property": ["HSE06 single point with band energies, 2 runs (14 atoms): 14 s (24 k-points, bands at 2 k-points) and 32 s (48 k-points, bands at 8 k-points) on 16 vCPUs (Intel Xeon).", "HSE06+SOC single point with band energies (14 atoms, 24 k-points, bands at 2 k-points): 88 s on 16 vCPUs (AMD EPYC).", "Together these used 36 vCPU-minutes."]}}